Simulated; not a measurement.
{"formula": "LiSr2ReO6", "space_group": "Fm-3m", "property": "band gap under pressure", "method": {"name": "r²SCAN, from cells of slightly less and more volume with the shape and atoms relaxed, at 0 K", "program": "dft", "known_error": "In our tests of r²SCAN on nine mostly stiff crystals without moments, the gap's dE/d ln V was on average 1.0 eV from the measured one and its dE/dP 7 meV per GPa, though a soft crystal's error per GPa can be many times that."}, "notes": ["The slopes leave out spin–orbit coupling, which can change them.", "The remaining notes are on the crystal's structure and ground state.", "A real form can lie above another if it is made at high pressure or temperature. DFT can also misrank two forms, as r²SCAN puts rutile above anatase, and hcp Co above bcc.", "The gap in r²SCAN is typically 20 to 30% too narrow, by our tests."], "caution": "Some of these results are doubtful; see the notes after them.", "structure": {"cell": {"a": 7.848}, "sites": [["Li", "4a", 0, 0, 0], ["Sr", "8c", 0.25, 0.25, 0.25], ["Re", "4b", 0.5, 0.5, 0.5], ["O", "24e", 0.2618, 0, 0]], "relaxed_in": "r²SCAN", "starting_structure": "a calculated one from the Materials Project"}, "values": {"gap_slope_with_pressure_meV_per_GPa": -1.0, "gap_slope_with_log_volume_eV": 0.1, "least_direct_gap_slope_with_log_volume_eV": -0.04, "hydrostatic_bulk_modulus_GPa": 105}, "ground_state": {"method": "r²SCAN", "program": "dft", "energy_above_hull_meV_per_atom": 7, "band_gap_eV": 2.13, "band_gap_with_spin_orbit_eV": 2.1, "magnetic_order": "none"}, "notes_on_the_results": {"notes": ["With 2% less and more volume (steps of 0.02 in ln V), and the shape and atoms relaxed, the pressure changes by +2.21 and −2.00 GPa, which is a bulk modulus of 105 GPa.", "The r²SCAN gap changes by −2 meV when squeezed and by +2 meV when stretched, so dE/d ln V is 0.10 eV and dE/dP is −1.0 meV per GPa.", "The least direct gap changes by +1 meV when squeezed and by −1 meV when stretched, so its dE/d ln V is −0.04 eV and its dE/dP is 0.4 meV per GPa.", "A slope of under 1 eV in the volume is within the method's error, so even its sign is unsure.", "The remaining notes are on the crystal's structure and ground state.", "The crystal lies 7 meV per atom above another structure of this formula, one from the Materials Project in space group I4/m."]}, "run_times": {"this_property": ["r²SCAN relaxation in a fixed cell, 3 runs (10 atoms, 7×7×7 k-mesh): from 10 s (2 steps) to 13 s (3 steps) on 4 vCPUs (AMD EPYC), summing to 36 s.", "r²SCAN single point with band energies, 3 runs (10 atoms, 4×4×4 k-mesh, bands at 21 k-points): 5 to 7 s each on 4 vCPUs (AMD EPYC), summing to 18 s.", "Together these used 3.6 vCPU-minutes."]}}